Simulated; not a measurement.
{"formula": "Ca6AgSi2", "space_group": "Immm", "property": "electric field gradients and quadrupole couplings", "method": {"name": "r²SCAN", "program": "dft", "known_error": "These runs use the DFT code's usual PAW data, as the ground state did."}, "notes": ["The gradients are for atoms at rest. Vzz is the tensor's principal value of largest size. A coupling is the size of eQVzz/h, for the isotope's tabulated quadrupole moment Q (Stone, IAEA, INDC(NDS)-0833, 2021). A site's number counts its element's sites in the structure's order.", "The gradients are those of the magnetic state, whose order, uneven filling of the orbitals or slight distortion can give a site a gradient or an asymmetry that the structure's symmetry forbids. Where it makes a site's atoms differ, the largest is given. An NQR line leaves out the hyperfine field of that order, which would split it.", "The remaining notes are on the crystal's structure and ground state.", "r²SCAN can give a metal moments that are too large, or that the real one lacks, and can choose the wrong order."], "caution": "The crystal's structure or ground state is in some doubt; see the notes after the results.", "structure": {"cell": {"a": 9.804, "b": 10.022, "c": 10.757}, "sites": [["Ca", "8l", 0, 0.3078, 0.3246], ["Ca", "8m", 0.1999, 0, 0.2429], ["Ca", "8n", 0.1813, 0.2772, 0], ["Ag", "2a", 0, 0, 0], ["Ag", "2c", 0.5, 0.5, 0], ["Si", "4e", 0.3648, 0, 0], ["Si", "4j", 0.5, 0, 0.3881]], "relaxed_in": "r²SCAN", "starting_structure": "a calculated one from the Alexandria database"}, "values": {"sites": {"Ca1": {"Vzz_1e21_V_per_m2": 1.59, "asymmetry": 0.64, "Vzz_axis": "along a", "isotope": "43Ca", "quadrupole_coupling_size_MHz": 1.57, "highest_NQR_line_MHz": 0.322}, "Ca2": {"Vzz_1e21_V_per_m2": 2.48, "asymmetry": 0.68, "Vzz_axis": "along b", "isotope": "43Ca", "quadrupole_coupling_size_MHz": 2.45, "highest_NQR_line_MHz": 0.498}, "Ca3": {"Vzz_1e21_V_per_m2": -2.82, "asymmetry": 0.27, "Vzz_axis": "towards a neighbouring Si", "isotope": "43Ca", "quadrupole_coupling_size_MHz": 2.78, "highest_NQR_line_MHz": 0.592}, "Ag1": {"Vzz_1e21_V_per_m2": 7.5, "asymmetry": 0.37}, "Ag2": {"Vzz_1e21_V_per_m2": -3.62, "asymmetry": 0.76}, "Si1": {"Vzz_1e21_V_per_m2": 6.1, "asymmetry": 0.41}, "Si2": {"Vzz_1e21_V_per_m2": 1.75, "asymmetry": 0.69}}}, "ground_state": {"method": "r²SCAN", "program": "dft", "energy_above_hull_meV_per_atom": 91, "magnetic_order": "ferromagnetic", "kind_of_order_is_decided_in_this_method": false}, "notes_on_the_results": {"notes": ["At Ag1, Ag2, Si1 and Si2, a coarser mesh of k-points may change the gradient by up to a quarter, or by 0.04 × 10²¹ V/m² where it is small.", "The remaining notes are on the crystal's structure and ground state.", "The magnetic order is undecided, since no order with opposed spins was tried."]}, "run_times": {"this_property": ["r²SCAN single point with electric field gradients (18 atoms, 384 k-points, spin-polarised): 4.7 min on 16 vCPUs (Intel Xeon).", "r²SCAN single point with electric field gradients on a coarser k-mesh as a check (18 atoms, 192 k-points, spin-polarised): 2.6 min on 16 vCPUs (Intel Xeon).", "Together these used 2.0 vCPU-hours."]}}